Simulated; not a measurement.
{"formula": "LaCrO4(OH)", "space_group": "P2_1/c", "property": "relaxed structure and formation energy", "method": {"name": "r²SCAN", "program": "dft", "known_error": "On oxides and halides in our tests, it missed measured formation enthalpies by 0.07 eV per atom and volumes by 1% on average. Its competing phases and elements may have used any of our builds. Put on one zero, their energies agreed within 0.13 meV per atom in nine of ten, but about one magnetic run in fifty ended in another state."}, "notes": ["The hull is built from a list of measured and predicted phases of these elements, in the same method. Most of those were relaxed by a learned potential and then loosely by DFT, which in a few left the potential's cell as it was.", "In our tests the cohesive energies of 22 transition metals missed by 0.4 eV per atom on average, and a compound carries its elements' errors in proportion.", "A label such as O1 counts that element's sites, in the structure's order.", "Our list of phases has no other structure of this formula, so none was compared.", "In a chromate or an alkali metal's vanadate, the gap in r²SCAN can be too wide, as four were by 15 to 23% in our tests."], "values": {"formation_energy_eV_per_atom": -2.407, "energy_above_hull_meV_per_atom": 0, "cohesive_energy_eV_per_atom": 5.4, "band_gap_eV": 2.78, "gap_is_direct": false, "least_direct_gap_eV": 2.98, "density_g_per_cm3": 4.31, "volume_Å3_per_atom": 13.09, "magnetic_order": "none", "dimensions_of_bonding": 3, "is_polar": false, "nearest_neighbours_Å": {"O–H": 0.97, "Cr–O": 1.61, "La–O": 2.45}, "neighbours": {"La": "9 O at 2.45 to 2.73 Å", "Cr": "4 O at 1.61 to 1.68 Å [CrO₄ tetrahedron]", "O1 and O5": "1 Cr at 1.64 to 1.68 Å and 2 La at 2.57 to 2.73 Å", "O2": "1 H at 0.97 Å and 3 La (1 at 2.50, 1 at 2.52 and 1 at 2.67 Å)", "O3 and O4": "1 Cr at 1.61 to 1.62 Å and 1 La at 2.45 to 2.54 Å", "H": "1 O at 0.97 Å, facing 1 O at 2.58 Å (O–H···O 166°)"}, "shortest_distances_of_other_pairs_Å": {"La–Cr": 3.72, "La–La": 3.73}, "lowest_mixture_of_other_formulas": [{"formula": "La2Cr3O12", "space_group": "Fddd", "share_of_atoms": 0.708, "formation_energy_eV_per_atom": -2.494, "structure_is_by_analogy": true}, {"formula": "La(OH)3", "space_group": "P6_3/m", "share_of_atoms": 0.292, "formation_energy_eV_per_atom": -2.086, "structure_is_from": "the Materials Project"}], "energy_above_that_mixture_meV_per_atom": -32}, "measured": ["Measured at an unlisted temperature: a = 4.723 Å, b = 13.222 Å, c = 7.203 Å and β = 111.49° (Bueno et al., Journal of Solid State Chemistry 78, 78, 1989; COD 1529702). The relaxed volume is 0.1% larger. In the measured cell, the relaxed fractional coordinates put every atom but H within 0.05 Å of its measured place, and every H within 0.23 Å. A measured place of H is often rough, above all where it was found with X-rays, which hardly see H and put it too near the atom that it is bonded to.", "Measured: volume 13.08 Å³/atom (diffraction)."], "structure": {"cell": {"a": 4.729, "b": 13.181, "c": 7.228, "beta": 111.58}, "sites": [["La", "4e", 0.1664, 0.058, 0.2999], ["Cr", "4e", 0.4092, 0.1478, 0.8823], ["O", "4e", 0.1834, 0.0692, 0.9482], ["O", "4e", 0.2302, 0.5812, 0.0515], ["O", "4e", 0.2505, 0.2417, 0.3198], ["O", "4e", 0.2752, 0.6615, 0.4319], ["O", "4e", 0.472, 0.0962, 0.6943], ["H", "4e", 0.2176, 0.6486, -0.0043]], "relaxed_in": "r²SCAN", "before_relaxation": {"source": "a measured one from the Crystallography Open Database", "space_group": "P2_1/c", "cell": {"a": 4.723, "b": 13.222, "c": 7.203, "beta": 111.49}, "sites": [["La", "4e", 0.1636, 0.0563, 0.2974], ["Cr", "4e", 0.4031, 0.1493, 0.8813], ["O", "4e", 0.177, 0.0698, 0.9497], ["O", "4e", 0.2347, 0.5816, 0.0543], ["O", "4e", 0.2438, 0.2409, 0.3175], ["O", "4e", 0.2824, 0.6641, 0.4327], ["O", "4e", 0.466, 0.0967, 0.6924], ["H", "4e", 0.202, 0.654, 0.02]]}}, "notes_on_the_results": {"notes": ["DFT reaches this structure both by itself and after a learned potential has taken the relaxation's first steps. No distortion of lower symmetry was looked for, except any that an order of spins or orbitals brings, so the crystal may be unstable against one.", "Through its 9 O, La shares a face with 1 La, edges with 2 La, and corners with 2 La and 6 Cr. Through its 4 O, Cr shares corners with 6 La.", "The formation energy is relative to double hcp La, antiferromagnetic bcc Cr, O₂ molecules and H₂ molecules.", "The relaxed crystal is itself among the listed phases, one from the Materials Project, and the Materials Project or the COD lists a sample in its space group.", "No moments survive from a start with parallel spins.", "The band gap is indirect, from the zone-boundary point k = (0.5, 0, −0.5) to Γ. The least direct gap lies at a point near k = (0.4, 0, −0.54). Here k is in the reciprocal axes of the conventional cell."]}, "run_times": {"relaxation_and_ground_state": ["The learned potential PET-OMat, first guess at the structure, which DFT may not use (32 atoms): 11 s on 4 vCPUs (AMD EPYC).", "r²SCAN single point, 3 runs (32 atoms): from 14 s (24 k-points, spin-polarised) to 16 s (96 k-points) on 16 vCPUs (AMD EPYC), summing to 44 s.", "r²SCAN relaxation, 2 runs (32 atoms, 7 steps): 14 s (24 k-points) and 14 s (18 k-points) on 16 vCPUs (AMD EPYC).", "r²SCAN single point with band energies, 5 runs (32 atoms, 24 k-points): from 9 s (bands at 8 k-points) to 23 s (bands at 85 k-points) on 16 vCPUs (AMD EPYC), summing to 70 s.", "Together these used 39 vCPU-minutes."]}}